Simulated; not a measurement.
{"series": "A radical breaks one of a surface atom's bonds (the surface: Ge(110), with one F on each top Ge atom; the site: 1; the bond: to *Ge (a back bond); the atom's end groups: F₃; the atom's bonds to the solid: 1; the atom that the radical attacks: the reacting one; the earlier steps: 2 × F₂)", "what_changes": "the etchant", "about": "These values are gathered from the members' own records, and the series may have further members that aren't given here. A pair of members is compared in the methods that have both. The methods disagree on it if two put it in opposite orders, each by more than any stated margin, and it's otherwise too close to tell if one is within that margin. Signs are counted likewise. A percentage is null where the mean size is within the margin. Agreement between methods doesn't show that they're right.", "quantities": [{"quantity": "the barrier from the lowest earlier minimum on the surface to the saddle, in eV", "methods_and_checks": ["Plane-wave PAW DFT on slabs in the DFT code, with no zero-point terms. A learned potential proposed the structures, r²SCAN+rVV10 converged them, and any other method is a single point on those. For five abstractions of H from silanes and germane by H or Br atoms in the gas, whose measured activation energies are 0.03 to 0.22 eV, r²SCAN+rVV10 and HSE06-D3(BJ) gave no barrier, and CCSD(T) on r²SCAN+rVV10's paths was 67% too low, so all missed our mark. The highest step of one atom's removal didn't predict the measured activation energies of eight whole etches of Si and SiO₂, and missed our mark. Three of those, all by halogens or their atoms, had a stage for which no path to a stable product was found, and the other five were off by 0.8 eV on average (about 80%). RPBE has no dispersion term, so can put a state that dispersion binds, as it does a large adsorbed molecule, far too high. The methods' agreement is therefore also counted without it. A value “on a cluster” is a hybrid's on the slab, corrected to the named method on a cluster that is cut from it, and so isn't independent of that hybrid's."], "members": [{"member": "Br", "note": "Its own record lists a doubt. Earlier steps left its group in a pit, and the value includes the relief of any strain there. Its path was found by leading the etchant in along one line, and a free one may react elsewhere first.", "r²SCAN+rVV10": 0.27, "HSE06-D3(BJ)": 0.39, "rev-vdW-DF2": 0.14, "RPBE": 0.36, "ωB97M-V on a cluster": 0.4}, {"member": "Cl", "note": "Its own record lists a doubt. Earlier steps left its group in a pit, and the value includes the relief of any strain there. Its path was found by leading the etchant in along one line, and a free one may react elsewhere first.", "r²SCAN+rVV10": 0.19, "HSE06-D3(BJ)": 0.33, "rev-vdW-DF2": 0.06, "RPBE": 0.22, "ωB97M-V on a cluster": 0.33}, {"member": "F", "note": "A path with no barrier was found. Earlier steps left its group in a pit, and the value includes the relief of any strain there. Its path was found by leading the etchant in along one line, and a free one may react elsewhere first."}, {"member": "H", "note": "Its own record lists a doubt. Earlier steps left its group in a pit, and the value includes the relief of any strain there. Its path was found by leading the etchant in along one line, and a free one may react elsewhere first.", "r²SCAN+rVV10": 0.41, "HSE06-D3(BJ)": 0.62, "rev-vdW-DF2": 0.21, "RPBE": 0.48, "ωB97M-V on a cluster": 0.69}], "agreement": {"margin": 0.03, "all methods but RPBE and ωB97M-V on a cluster": {"on_each_member's_sign": {"agree": 3, "disagree": 0}, "on_each_pair's_order": {"agree": 3, "disagree": 0}}, "all methods": {"on_each_member's_sign": {"agree": 3, "disagree": 0}, "on_each_pair's_order": {"agree": 3, "disagree": 0}}, "HSE06-D3(BJ) against r²SCAN+rVV10": {"on_each_member's_sign": {"agree": 3, "disagree": 0}, "on_each_pair's_order": {"agree": 3, "disagree": 0}, "mean_difference": 0.157, "mean_absolute_difference_as_percent_of_the_mean_size": 54.0, "mean_absolute_difference_in_changes_between_members_as_percent_of_their_mean_size": 40.9}, "rev-vdW-DF2 against r²SCAN+rVV10": {"on_each_member's_sign": {"agree": 3, "disagree": 0}, "on_each_pair's_order": {"agree": 3, "disagree": 0}, "mean_difference": -0.153, "mean_absolute_difference_as_percent_of_the_mean_size": 52.9, "mean_absolute_difference_in_changes_between_members_as_percent_of_their_mean_size": 31.8}, "RPBE against r²SCAN+rVV10": {"on_each_member's_sign": {"agree": 3, "disagree": 0}, "on_each_pair's_order": {"agree": 3, "disagree": 0}, "mean_difference": 0.0633, "mean_absolute_difference_as_percent_of_the_mean_size": 21.8, "mean_absolute_difference_in_changes_between_members_as_percent_of_their_mean_size": 27.3}, "ωB97M-V on a cluster against r²SCAN+rVV10": {"on_each_member's_sign": {"agree": 3, "disagree": 0}, "on_each_pair's_order": {"agree": 3, "disagree": 0}, "mean_difference": 0.183, "mean_absolute_difference_as_percent_of_the_mean_size": 63.2, "mean_absolute_difference_in_changes_between_members_as_percent_of_their_mean_size": 68.2}}}, {"quantity": "the largest rise on the whole way from the reactants to the products, any desorption included, in eV", "methods_and_checks": ["Plane-wave PAW DFT on slabs in the DFT code, with no zero-point terms. A learned potential proposed the structures, r²SCAN+rVV10 converged them, and any other method is a single point on those. For five abstractions of H from silanes and germane by H or Br atoms in the gas, whose measured activation energies are 0.03 to 0.22 eV, r²SCAN+rVV10 and HSE06-D3(BJ) gave no barrier, and CCSD(T) on r²SCAN+rVV10's paths was 67% too low, so all missed our mark. The highest step of one atom's removal didn't predict the measured activation energies of eight whole etches of Si and SiO₂, and missed our mark. Three of those, all by halogens or their atoms, had a stage for which no path to a stable product was found, and the other five were off by 0.8 eV on average (about 80%). RPBE has no dispersion term, so can put a state that dispersion binds, as it does a large adsorbed molecule, far too high. The methods' agreement is therefore also counted without it. A value “on a cluster” is a hybrid's on the slab, corrected to the named method on a cluster that is cut from it, and so isn't independent of that hybrid's."], "members": [{"member": "Br", "note": "Its own record lists a doubt. Earlier steps left its group in a pit, and the value includes the relief of any strain there. Its path was found by leading the etchant in along one line, and a free one may react elsewhere first.", "r²SCAN+rVV10": 0.64, "HSE06-D3(BJ)": 0.5, "rev-vdW-DF2": 0.4, "RPBE": 0.44, "ωB97M-V on a cluster": 0.49}, {"member": "Cl", "note": "Its own record lists a doubt. Earlier steps left its group in a pit, and the value includes the relief of any strain there. Its path was found by leading the etchant in along one line, and a free one may react elsewhere first.", "r²SCAN+rVV10": 0.62, "HSE06-D3(BJ)": 0.48, "rev-vdW-DF2": 0.39, "RPBE": 0.28, "ωB97M-V on a cluster": 0.47}, {"member": "F", "note": "No saddle was found. Its own record lists a doubt. Earlier steps left its group in a pit, and the value includes the relief of any strain there. Its path was found by leading the etchant in along one line, and a free one may react elsewhere first.", "r²SCAN+rVV10": 0.61, "HSE06-D3(BJ)": 0.44, "rev-vdW-DF2": 0.36, "RPBE": 0.0, "ωB97M-V on a cluster": 0.42}, {"member": "H", "note": "Its own record lists a doubt. Earlier steps left its group in a pit, and the value includes the relief of any strain there. Its path was found by leading the etchant in along one line, and a free one may react elsewhere first.", "r²SCAN+rVV10": 0.71, "HSE06-D3(BJ)": 0.62, "rev-vdW-DF2": 0.47, "RPBE": 0.52, "ωB97M-V on a cluster": 0.71}], "agreement": {"margin": 0.03, "all methods but RPBE and ωB97M-V on a cluster": {"on_each_member's_sign": {"agree": 4, "disagree": 0}, "on_each_pair's_order": {"agree": 3, "disagree": 0, "too_close_to_tell": 3}}, "all methods": {"on_each_member's_sign": {"agree": 3, "disagree": 0, "too_close_to_tell": 1}, "on_each_pair's_order": {"agree": 3, "disagree": 0, "too_close_to_tell": 3}}, "HSE06-D3(BJ) against r²SCAN+rVV10": {"on_each_member's_sign": {"agree": 4, "disagree": 0}, "on_each_pair's_order": {"agree": 3, "disagree": 0, "too_close_to_tell": 3}, "mean_difference": -0.135, "mean_absolute_difference_as_percent_of_the_mean_size": 20.9, "mean_absolute_difference_in_changes_between_members_as_percent_of_their_mean_size": 75.0}, "rev-vdW-DF2 against r²SCAN+rVV10": {"on_each_member's_sign": {"agree": 4, "disagree": 0}, "on_each_pair's_order": {"agree": 3, "disagree": 0, "too_close_to_tell": 3}, "mean_difference": -0.24, "mean_absolute_difference_as_percent_of_the_mean_size": 37.2, "mean_absolute_difference_in_changes_between_members_as_percent_of_their_mean_size": 18.8}, "RPBE against r²SCAN+rVV10": {"on_each_member's_sign": {"agree": 3, "disagree": 0, "too_close_to_tell": 1}, "on_each_pair's_order": {"agree": 3, "disagree": 0, "too_close_to_tell": 3}, "mean_difference": -0.335, "mean_absolute_difference_as_percent_of_the_mean_size": 51.9, "mean_absolute_difference_in_changes_between_members_as_percent_of_their_mean_size": 437.5}, "ωB97M-V on a cluster against r²SCAN+rVV10": {"on_each_member's_sign": {"agree": 4, "disagree": 0}, "on_each_pair's_order": {"agree": 3, "disagree": 0, "too_close_to_tell": 3}, "mean_difference": -0.123, "mean_absolute_difference_as_percent_of_the_mean_size": 19.0, "mean_absolute_difference_in_changes_between_members_as_percent_of_their_mean_size": 178.1}}}, {"quantity": "the saddle's energy from the gas, in eV", "methods_and_checks": ["Plane-wave PAW DFT on slabs in the DFT code, with no zero-point terms. A learned potential proposed the structures, r²SCAN+rVV10 converged them, and any other method is a single point on those. For five abstractions of H from silanes and germane by H or Br atoms in the gas, whose measured activation energies are 0.03 to 0.22 eV, r²SCAN+rVV10 and HSE06-D3(BJ) gave no barrier, and CCSD(T) on r²SCAN+rVV10's paths was 67% too low, so all missed our mark. The highest step of one atom's removal didn't predict the measured activation energies of eight whole etches of Si and SiO₂, and missed our mark. Three of those, all by halogens or their atoms, had a stage for which no path to a stable product was found, and the other five were off by 0.8 eV on average (about 80%). RPBE has no dispersion term, so can put a state that dispersion binds, as it does a large adsorbed molecule, far too high. The methods' agreement is therefore also counted without it. A value “on a cluster” is a hybrid's on the slab, corrected to the named method on a cluster that is cut from it, and so isn't independent of that hybrid's."], "members": [{"member": "Br", "note": "Its own record lists a doubt. Earlier steps left its group in a pit, and the value includes the relief of any strain there. Its path was found by leading the etchant in along one line, and a free one may react elsewhere first.", "r²SCAN+rVV10": 0.09, "HSE06-D3(BJ)": 0.23, "rev-vdW-DF2": -0.02, "RPBE": 0.44, "ωB97M-V on a cluster": 0.25}, {"member": "Cl", "note": "Its own record lists a doubt. Earlier steps left its group in a pit, and the value includes the relief of any strain there. Its path was found by leading the etchant in along one line, and a free one may react elsewhere first.", "r²SCAN+rVV10": 0.02, "HSE06-D3(BJ)": 0.2, "rev-vdW-DF2": -0.11, "RPBE": 0.28, "ωB97M-V on a cluster": 0.19}, {"member": "F", "note": "A path with no barrier was found. Earlier steps left its group in a pit, and the value includes the relief of any strain there. Its path was found by leading the etchant in along one line, and a free one may react elsewhere first."}, {"member": "H", "note": "Its own record lists a doubt. Earlier steps left its group in a pit, and the value includes the relief of any strain there. Its path was found by leading the etchant in along one line, and a free one may react elsewhere first.", "r²SCAN+rVV10": 0.36, "HSE06-D3(BJ)": 0.6, "rev-vdW-DF2": 0.16, "RPBE": 0.52, "ωB97M-V on a cluster": 0.71}], "agreement": {"margin": 0.03, "all methods but RPBE and ωB97M-V on a cluster": {"on_each_member's_sign": {"agree": 1, "disagree": 1, "too_close_to_tell": 1}, "on_each_pair's_order": {"agree": 2, "disagree": 0, "too_close_to_tell": 1}}, "all methods": {"on_each_member's_sign": {"agree": 1, "disagree": 1, "too_close_to_tell": 1}, "on_each_pair's_order": {"agree": 2, "disagree": 0, "too_close_to_tell": 1}}, "HSE06-D3(BJ) against r²SCAN+rVV10": {"on_each_member's_sign": {"agree": 2, "disagree": 0, "too_close_to_tell": 1}, "on_each_pair's_order": {"agree": 2, "disagree": 0, "too_close_to_tell": 1}, "mean_difference": 0.187, "mean_absolute_difference_as_percent_of_the_mean_size": 119.1, "mean_absolute_difference_in_changes_between_members_as_percent_of_their_mean_size": 29.4}, "rev-vdW-DF2 against r²SCAN+rVV10": {"on_each_member's_sign": {"agree": 1, "disagree": 0, "too_close_to_tell": 2}, "on_each_pair's_order": {"agree": 3, "disagree": 0}, "mean_difference": -0.147, "mean_absolute_difference_as_percent_of_the_mean_size": 93.6, "mean_absolute_difference_in_changes_between_members_as_percent_of_their_mean_size": 26.5}, "RPBE against r²SCAN+rVV10": {"on_each_member's_sign": {"agree": 2, "disagree": 0, "too_close_to_tell": 1}, "on_each_pair's_order": {"agree": 3, "disagree": 0}, "mean_difference": 0.257, "mean_absolute_difference_as_percent_of_the_mean_size": 163.8, "mean_absolute_difference_in_changes_between_members_as_percent_of_their_mean_size": 55.9}, "ωB97M-V on a cluster against r²SCAN+rVV10": {"on_each_member's_sign": {"agree": 2, "disagree": 0, "too_close_to_tell": 1}, "on_each_pair's_order": {"agree": 3, "disagree": 0}, "mean_difference": 0.227, "mean_absolute_difference_as_percent_of_the_mean_size": 144.7, "mean_absolute_difference_in_changes_between_members_as_percent_of_their_mean_size": 55.9}}}, {"quantity": "the adsorption energy, in eV", "methods_and_checks": ["Plane-wave PAW DFT on slabs in the DFT code, with no zero-point terms. A learned potential proposed the structures, r²SCAN+rVV10 converged them, and any other method is a single point on those. For five abstractions of H from silanes and germane by H or Br atoms in the gas, whose measured activation energies are 0.03 to 0.22 eV, r²SCAN+rVV10 and HSE06-D3(BJ) gave no barrier, and CCSD(T) on r²SCAN+rVV10's paths was 67% too low, so all missed our mark. The highest step of one atom's removal didn't predict the measured activation energies of eight whole etches of Si and SiO₂, and missed our mark. Three of those, all by halogens or their atoms, had a stage for which no path to a stable product was found, and the other five were off by 0.8 eV on average (about 80%). RPBE has no dispersion term, so can put a state that dispersion binds, as it does a large adsorbed molecule, far too high. The methods' agreement is therefore also counted without it. A value “on a cluster” is a hybrid's on the slab, corrected to the named method on a cluster that is cut from it, and so isn't independent of that hybrid's."], "members": [{"member": "Br", "note": "Its own record lists a doubt. Earlier steps left its group in a pit, and the value includes the relief of any strain there.", "r²SCAN+rVV10": -0.18, "HSE06-D3(BJ)": -0.16, "rev-vdW-DF2": -0.16, "RPBE": 0.09, "ωB97M-V on a cluster": -0.16}, {"member": "Cl", "note": "Its own record lists a doubt. Earlier steps left its group in a pit, and the value includes the relief of any strain there.", "r²SCAN+rVV10": -0.17, "HSE06-D3(BJ)": -0.13, "rev-vdW-DF2": -0.17, "RPBE": 0.06, "ωB97M-V on a cluster": -0.13}, {"member": "H", "note": "Its own record lists a doubt. Earlier steps left its group in a pit, and the value includes the relief of any strain there.", "r²SCAN+rVV10": -0.05, "HSE06-D3(BJ)": -0.02, "rev-vdW-DF2": -0.05, "RPBE": 0.04, "ωB97M-V on a cluster": 0.02}], "agreement": {"margin": 0.03, "all methods but RPBE and ωB97M-V on a cluster": {"on_each_member's_sign": {"agree": 2, "disagree": 0, "too_close_to_tell": 1}, "on_each_pair's_order": {"agree": 2, "disagree": 0, "too_close_to_tell": 1}}, "all methods": {"on_each_member's_sign": {"agree": 0, "disagree": 3}, "on_each_pair's_order": {"agree": 0, "disagree": 1, "too_close_to_tell": 2}}, "HSE06-D3(BJ) against r²SCAN+rVV10": {"on_each_member's_sign": {"agree": 2, "disagree": 0, "too_close_to_tell": 1}, "on_each_pair's_order": {"agree": 2, "disagree": 0, "too_close_to_tell": 1}, "mean_difference": 0.03, "mean_absolute_difference_as_percent_of_the_mean_size": 22.5, "mean_absolute_difference_in_changes_between_members_as_percent_of_their_mean_size": 15.4}, "rev-vdW-DF2 against r²SCAN+rVV10": {"on_each_member's_sign": {"agree": 3, "disagree": 0}, "on_each_pair's_order": {"agree": 2, "disagree": 0, "too_close_to_tell": 1}, "mean_difference": 0.00667, "mean_absolute_difference_as_percent_of_the_mean_size": 5.0, "mean_absolute_difference_in_changes_between_members_as_percent_of_their_mean_size": 15.4}, "RPBE against r²SCAN+rVV10": {"on_each_member's_sign": {"agree": 0, "disagree": 3}, "on_each_pair's_order": {"agree": 0, "disagree": 1, "too_close_to_tell": 2}, "mean_difference": 0.197, "mean_absolute_difference_as_percent_of_the_mean_size": 147.5, "mean_absolute_difference_in_changes_between_members_as_percent_of_their_mean_size": 138.5}, "ωB97M-V on a cluster against r²SCAN+rVV10": {"on_each_member's_sign": {"agree": 2, "disagree": 0, "too_close_to_tell": 1}, "on_each_pair's_order": {"agree": 2, "disagree": 0, "too_close_to_tell": 1}, "mean_difference": 0.0433, "mean_absolute_difference_as_percent_of_the_mean_size": 32.5, "mean_absolute_difference_in_changes_between_members_as_percent_of_their_mean_size": 38.5}}}, {"quantity": "the reaction energy, in eV", "methods_and_checks": ["Plane-wave PAW DFT on slabs in the DFT code, with no zero-point terms. A learned potential proposed the structures, r²SCAN+rVV10 converged them, and any other method is a single point on those. For five abstractions of H from silanes and germane by H or Br atoms in the gas, whose measured activation energies are 0.03 to 0.22 eV, r²SCAN+rVV10 and HSE06-D3(BJ) gave no barrier, and CCSD(T) on r²SCAN+rVV10's paths was 67% too low, so all missed our mark. The highest step of one atom's removal didn't predict the measured activation energies of eight whole etches of Si and SiO₂, and missed our mark. Three of those, all by halogens or their atoms, had a stage for which no path to a stable product was found, and the other five were off by 0.8 eV on average (about 80%). RPBE has no dispersion term, so can put a state that dispersion binds, as it does a large adsorbed molecule, far too high. The methods' agreement is therefore also counted without it. A value “on a cluster” is a hybrid's on the slab, corrected to the named method on a cluster that is cut from it, and so isn't independent of that hybrid's."], "members": [{"member": "Br", "note": "Its own record lists a doubt. Earlier steps left its group in a pit, and the value includes the relief of any strain there.", "r²SCAN+rVV10": -1.43, "HSE06-D3(BJ)": -1.67, "rev-vdW-DF2": -1.79, "RPBE": -3.0, "ωB97M-V on a cluster": -1.51}, {"member": "Cl", "note": "Its own record lists a doubt. Earlier steps left its group in a pit, and the value includes the relief of any strain there.", "r²SCAN+rVV10": -1.9, "HSE06-D3(BJ)": -2.15, "rev-vdW-DF2": -2.26, "RPBE": -3.48, "ωB97M-V on a cluster": -2.09}, {"member": "F", "note": "Its own record lists a doubt. Earlier steps left its group in a pit, and the value includes the relief of any strain there.", "r²SCAN+rVV10": -3.17, "HSE06-D3(BJ)": -3.34, "rev-vdW-DF2": -3.7, "RPBE": -4.79, "ωB97M-V on a cluster": -3.36}, {"member": "H", "note": "Its own record lists a doubt. Earlier steps left its group in a pit, and the value includes the relief of any strain there.", "r²SCAN+rVV10": -1.58, "HSE06-D3(BJ)": -1.84, "rev-vdW-DF2": -2.09, "RPBE": -3.31, "ωB97M-V on a cluster": -1.85}], "agreement": {"margin": 0.03, "all methods but RPBE and ωB97M-V on a cluster": {"on_each_member's_sign": {"agree": 4, "disagree": 0}, "on_each_pair's_order": {"agree": 6, "disagree": 0}}, "all methods": {"on_each_member's_sign": {"agree": 4, "disagree": 0}, "on_each_pair's_order": {"agree": 6, "disagree": 0}}, "HSE06-D3(BJ) against r²SCAN+rVV10": {"on_each_member's_sign": {"agree": 4, "disagree": 0}, "on_each_pair's_order": {"agree": 6, "disagree": 0}, "mean_difference": -0.23, "mean_absolute_difference_as_percent_of_the_mean_size": 11.4, "mean_absolute_difference_in_changes_between_members_as_percent_of_their_mean_size": 5.1}, "rev-vdW-DF2 against r²SCAN+rVV10": {"on_each_member's_sign": {"agree": 4, "disagree": 0}, "on_each_pair's_order": {"agree": 6, "disagree": 0}, "mean_difference": -0.44, "mean_absolute_difference_as_percent_of_the_mean_size": 21.8, "mean_absolute_difference_in_changes_between_members_as_percent_of_their_mean_size": 11.9}, "RPBE against r²SCAN+rVV10": {"on_each_member's_sign": {"agree": 4, "disagree": 0}, "on_each_pair's_order": {"agree": 6, "disagree": 0}, "mean_difference": -1.62, "mean_absolute_difference_as_percent_of_the_mean_size": 80.4, "mean_absolute_difference_in_changes_between_members_as_percent_of_their_mean_size": 9.4}, "ωB97M-V on a cluster against r²SCAN+rVV10": {"on_each_member's_sign": {"agree": 4, "disagree": 0}, "on_each_pair's_order": {"agree": 6, "disagree": 0}, "mean_difference": -0.182, "mean_absolute_difference_as_percent_of_the_mean_size": 9.0, "mean_absolute_difference_in_changes_between_members_as_percent_of_their_mean_size": 10.3}}}]}